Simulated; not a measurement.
{"formula": "Ce2Ni3ZnSi4", "space_group": "P-4m2", "property": "band gap", "method": {"name": "HSE06, without phonons or spin–orbit coupling", "program": "dft", "known_error": "In our tests HSE06 closed several narrow gaps, of up to 0.3 eV, and an optical one of 0.75 eV. A zero can also be false where the real crystal has a lower symmetry."}, "notes": ["The remaining notes are on the crystal's structure and ground state.", "r²SCAN leaves the 4f electron of trivalent Ce at the Fermi level, which can make an insulator a metal. A partly filled 4f shell has several states in r²SCAN, and a calculation can end in one that is up to 0.1 eV per atom above the lowest."], "caution": "The crystal's structure or ground state is in some doubt; see the notes after the results.", "structure": {"cell": {"a": 4.045, "c": 9.626}, "sites": [["Ce", "2g", 0, 0.5, 0.2564], ["Ni", "1a", 0, 0, 0], ["Ni", "2g", 0, 0.5, 0.6188], ["Zn", "1b", 0.5, 0.5, 0], ["Si", "1c", 0.5, 0.5, 0.5], ["Si", "1d", 0, 0, 0.5], ["Si", "2g", 0, 0.5, 0.8605]], "relaxed_in": "r²SCAN", "starting_structure": "a calculated one from the Alexandria database"}, "values": {"band_gap_eV": 0.0}, "ground_state": {"method": "r²SCAN", "program": "dft", "energy_above_hull_meV_per_atom": 0, "band_gap_eV": 0.0, "magnetic_order": "antiferromagnetic"}, "notes_on_the_results": {"notes": ["The remaining notes are on the crystal's structure and ground state.", "Only some starts reach its moments, and DFT often gives such a metal moments that the real one lacks, so this one's may not be real."]}, "run_times": {"this_property": ["HSE06 single point with band energies (20 atoms, 75 k-points, bands at 15 k-points, spin-polarised): 3.3 h on 16 vCPUs (Intel Xeon).", "HSE06 single point with band energies (20 atoms, 75 k-points, bands at 15 k-points, spin-polarised): 20 min on 32 vCPUs (Intel Xeon).", "PBEsol+U single point, 2 runs (20 atoms, 8 k-points, spin-polarised): 67 s to 6.5 min each on 4 vCPUs (Intel Xeon).", "PBEsol+U search for the lowest filling of the orbitals (20 atoms, 8 k-points, spin-polarised, light settings): 2.1 min on 4 vCPUs (Intel Xeon).", "Together these used 64 vCPU-hours."]}}